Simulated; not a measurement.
{"formula": "SrGa2Al6", "space_group": "P4/mmm", "property": "optical response and colour of a metal", "method": {"name": "r²SCAN", "program": "dft", "known_error": "In our tests on 21 metals, its reflectance near 633 nm missed the measured one by 4 percentage points in the median, but by 19 to 28 in copper, TiN and AuAl₂, and in an earlier test by 38 in VN."}, "notes": ["The spectrum is that of independent particles, without local fields or spin–orbit coupling. The free electrons' damping isn't calculated, but taken as 0.1 eV. The transitions between bands are smeared by 0.1 eV, and their lifetimes, which would smooth peaks and dips, are left out.", "A reflectance is a flat surface's at normal incidence, and the colour is that of its mirror reflection in daylight. They and ε are means over polarisations. The film is free-standing and has that mean ε, and the sunlight is AM1.5G. The sphere is far smaller than the wavelength, and a value for a range is a mean over photon energy. The dip is the lowest clear local minimum from 390 to 750 nm, and its place is only rough.", "The lowest plasmon is taken as the first energy at which ε₁ rises through zero with an ε₂ under 2, or under 5 if that zero is sharp. The strongest peak of energy loss can lie far higher. Over 8 eV ε₁ often grazes zero, so the plasmon can be many eV wide, and another zero could have counted. Its energy hasn't been tested against measurement."], "structure": {"cell": {"a": 4.166, "c": 9.733}, "sites": [["Sr", "1a", 0, 0, 0], ["Ga", "2h", 0.5, 0.5, 0.1348], ["Al", "1b", 0, 0, 0.5], ["Al", "1d", 0.5, 0.5, 0.5], ["Al", "4i", 0, 0.5, 0.3015]], "relaxed_in": "r²SCAN", "starting_structure": "a calculated one from the Alexandria database"}, "values": {"unscreened_plasma_energy_of_free_electrons_eV": 6.38, "least_unscreened_plasma_energy_over_polarisations_eV": 3.7, "polarisation_of_plasmon_and_onset": "across c", "lowest_plasmon_eV": 14.05, "interband_onset_eV": null, "reflectance_percent": {"450 nm": 77, "550 nm": 75, "633 nm": 72, "650 nm": 72}, "permittivity_at_633_nm": {"ε1": -18, "ε2": 44}, "dip_in_reflectance": {"wavelength_nm": 710, "reflectance_percent": 71}, "interband_ε2": {"0.5 eV": 59, "0.75 eV": 47, "1 eV": 50, "1.25 eV": 54, "1.5 eV": 47, "2 eV": 42, "3 eV": 17, "5 eV": 2.4}, "plasmonic_quality_−ε1/ε2_at_633_nm": 0.4, "colour_CIELAB": {"L*": 89, "a*": -1, "b*": -2, "C*": 2}, "sunlight_absorbed_by_an_opaque_piece_percent": 24, "daylight_through_a_10_nm_film_percent": 8, "width_of_hyperbolic_range_eV": 0.0, "absorption_of_a_small_sphere_in_water_um2_per_um3": {"400 to 700 nm": 6.8, "700 to 1350 nm": 2.5}, "mean_interband_ε2_from_800_to_2500_nm": 50}, "ground_state": {"method": "r²SCAN", "program": "dft", "energy_above_hull_meV_per_atom": 73, "magnetic_order": "none"}, "notes_on_the_results": {"notes": ["The free electrons' plasma energy is 6.38 eV (7.4 across c and 3.7 along c). The plasmon is given for light polarised across c, where the crystal conducts best. With the transitions between bands, the lowest plasmon lies at 14.05 eV, where that polarisation's ε₁ rises through zero and ε₂, with the free electrons' part, is 0.10.", "For light polarised across c, the ε₂ of the transitions between bands is already over 1 at 0.3 eV, the lowest energy that is looked at, so no onset is given. A clear window, in which it stays under 1 just above the plasmon, is looked for only where the plasmon lies under 5 eV.", "At 633 nm, depending on the polarisation, it reflects 70% across c and 76% along c, a contrast of 6 points.", "The absorption of a small sphere of it in water has no strong, clear peak between 0.5 and 5 eV, but rises to 53 μm² per μm³ by 5 eV. The sphere's plasmon needs ε₁ near −3.5 and a small ε₂.", "From 0.43 eV to 1.58 eV, ε₁ is negative for one polarisation and positive for another. But to count as hyperbolic it has to be larger in size than ε₂ in both, and no such range is 0.05 eV wide. Within that stretch it comes nearest at 0.92 eV, where ε is −60 + 54i across c and 51 + 59i along c."]}, "run_times": {"this_property": ["r²SCAN single point with independent-particle optics (9 atoms, 384 k-points, 192-point k-mesh for the optics, 85 bands, k·p interpolation between the k-points): 51 s on 4 vCPUs (AMD EPYC)."]}}